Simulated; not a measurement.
{"molecule": "CrOF", "what": "How fluorooxochromium ionises, takes up an electron and breaks into ions, in the gas", "formula": "CrFO", "about": "Each species is calculated as one molecule in vacuum, in its lowest form found. Molecules are chosen to fill series, and some have never been made.", "series": ["The ions of MOF, in the gas", "The ions of Cr(O)X, in the gas", "The ions of CrOₙF, in the gas", "The ions of CrOFₙ, in the gas", "Ions by the loss of O from MOF, in the gas", "Ions by the loss of O from Cr(O)X, in the gas", "Ions by the loss of O from CrOFₙ, in the gas", "Ions by the loss of F from MOF, in the gas", "Ions by the loss of X from Cr(O)X, in the gas", "Ions by the loss of F from CrOₙF, in the gas", "Ions by the loss of F from CrOFₙ, in the gas"], "method": {"program": "PySCF 2.15.1, with density fitting. Our own code converges most of its orbitals, by direct minimisation, moves the atoms, and does some of its sums in a faster order.", "structures": "Relaxed in ωB97X-D3(BJ) and def2-TZVP (def2-SVP on C and H past 12 atoms), with core potentials beyond Kr, and with diffuse s and p functions for an anion. Differences of its forces gave the harmonic vibrations. Hirshfeld's charges and spins rest on spherical, spin-restricted Hartree–Fock atoms in their ground configurations, with fractional fillings.", "search": "A neutral's shapes, conformers and spins were searched with the learned potential OrbMol-v2, and then with DFT. Each ion was relaxed in its likely spins, first in def2-SVP, from the neutral's structure, from forms that the potential proposed and, with up to 8 atoms, from stretched and bent ones. It's the lowest form that any start reached, even if its bonds changed. Other isomers weren't searched for, and may lie lower.", "energies": "Differences of single points on those structures, with all electrons and scalar relativity (X2C), in x2c-TZVPPall with diffuse s, p and d functions (on H, x2c-TZVPall with a diffuse s). Each electronic state is the lowest found in ωB97X-D3(BJ), and the other methods start from it. Open shells are unrestricted, and so is a singlet where that was found to lower it. The main method is ωB97M-V, whose VV10 term is added after convergence, and B2GP-PLYP is a double hybrid. Each species has the spin that is lowest in ωB97M-V, unless all three other functionals put another lower. PBE0, and r²SCAN more so, tend to spread a hole or an extra electron too widely, which makes such ions too stable. An anion counts only if it holds its electron, in ωB97M-V and at its own structure, since the energy of one that doesn't depends on the basis.", "CCSD(T)": "On BHandHLYP's determinant of the same state, in x2c-QZVPPall with diffuse s to f functions (on H, x2c-TZVPPall with diffuse s and p). The empty orbitals are cut to the natural ones with fillings over about 10⁻⁴, and MP2 adds the rest. The valence is correlated, with the outer core of groups 1 to 12 and the filled d shell of groups 13 and 14. It isn't extrapolated to a complete basis.", "shared_terms": "Every method's value includes the same spin–orbit shift, from two-component X2C with Boettger's screening, in a split-valence basis, with 30% exact and 70% non-collinear Slater exchange, whose spin part is scaled where a transition metal's spin would otherwise change. In tests that scaling itself lowered a state by up to 0.14 eV (2% of an ionisation energy), and which states had it isn't recorded. The shift can also miss much of a degenerate level's lowering, which matters most in small radicals of heavy metals. Adiabatic values and thresholds are for 0 K, with the same unscaled zero-point energies. Vertical ones have none. An affinity is positive where the anion lies below the neutral.", "neutrals_whose_search_was_refined_in_PBE0-D3(BJ)_in_dft": ["CrF", "CrO"]}, "checks_against_measurements": ["On 24 measured vertical ionisation energies of transition metals' compounds (d⁰ and d¹⁰ halides and oxides, metallocenes and two carbonyls), ωB97M-V is off by a mean of 0.22 eV (2.3%), which passes the limit of 5% that was set beforehand, as do its trends. It had no case like this one, so this counts as unchecked.", "On 23 measured adiabatic ionisation energies of transition metals' compounds (small oxides, carbonyls, Cp compounds and three monofluorides), ωB97M-V is off by a mean of 0.22 eV (2.9%), which passes the limit of 5% that was set beforehand, as do its trends. It had no case like this one, so this counts as unchecked.", "On 36 measured adiabatic electron affinities of transition metals' compounds (mostly oxides and carbonyls, with only two halides), ωB97M-V is off by a mean of 0.20 eV (9.8%), which passes the limit of 12% that was set beforehand, as do its trends. It had no case like this one, so this counts as unchecked.", "On 14 measured vertical detachment energies (two thirds of them of metal halides' closed-shell anions), ωB97M-V is off by a mean of 0.13 eV (2.7%), but that is too few to judge. It gave no value for 1 more. Its mean signed error is -2.0%, and its largest is 0.22 eV. Its differences between related molecules are 17% off, and 5 of the 5 that are clearly not zero have the right sign. The other methods' mean errors are PBE0-D3(BJ) 11.1% on 14, r²SCAN-D4 15.0% on 14, B2GP-PLYP-D3(BJ) 5.4% on 14, CCSD(T) 1.2% on 14.", "On 16 measured thresholds of dissociative ionisation (of halomethanes, three hydrides and three carbonyls), ωB97M-V is off by a mean of 0.25 eV (2.1%), which passes the limit of 3% that was set beforehand, as do its trends. It had no case like this one, so this counts as unchecked.", "Vertical affinities and the other thresholds have no check of their own."], "check_of_the_search": "120 of these molecules, of up to 25 atoms, were drawn at random and calculated again from other starts, with twice the search. Of 63 main-group ones, 59 kept their ionisation energies and adiabatic affinity within 0.05 eV (about 0.5% of an ionisation energy), and in 1 a value changed by over 0.2 eV or only one search found the ion. Of 57 with a transition metal, 54 kept their ionisation energies and adiabatic affinity within 0.05 eV (about 0.5% of an ionisation energy), and in none a value changed by over 0.2 eV or only one search found the ion.", "check_in_a_second_code": "Psi4 1.11 repeated ωB97M-V's single points for 56 small molecules drawn at random, from its own first guess and with no search for the electronic state. Of 99 adiabatic ionisation energies and affinities, 88 agree within 0.02 eV (about 0.2% of an ionisation energy, or 1% of an affinity), and 9 differ by over 0.1 eV. In 8 of those Psi4's total energies are the higher, as they would be if it stopped in a higher state. The median difference is 0.3 meV. ", "doubts": ["Some of these results are doubtful; see the notes after them."], "ionisation": {"vertical_ionisation_energy": {"eV": {"ωB97M-V": 9.61, "PBE0-D3(BJ)": 9.63, "r²SCAN-D4": 9.5, "B2GP-PLYP-D3(BJ)": 10.02, "CCSD(T)": 9.58}, "agreement": "They agree on its sign, and span 0.52 eV (5% of ωB97M-V's).", "of_which_eV": {"spin–orbit": 0.0}}, "adiabatic_ionisation_energy": {"eV": {"ωB97M-V": 9.39, "PBE0-D3(BJ)": 9.43, "r²SCAN-D4": 9.37, "B2GP-PLYP-D3(BJ)": 9.52, "CCSD(T)": 9.34}, "agreement": "They agree on its sign, and span 0.18 eV (2% of ωB97M-V's).", "of_which_eV": {"zero-point": 0.02, "spin–orbit": 0.0}}, "the_ion's_relaxation_from_the_neutral's_structure_in_ωB97M-V_eV": -0.24, "the_orbital_that_is_emptied_in_ωB97M-V": {"percent_on": {"Cr 3d": 39, "Cr 4s": 28, "O 2p": 24, "beyond the free atoms' filled and partly filled shells": 7}, "rms_radius_Å": 1.4, "without_that_electron_it_is_a": "triplet"}}, "attachment": {"vertical_electron_affinity": {"eV": {"ωB97M-V": 1.31, "PBE0-D3(BJ)": 1.34, "r²SCAN-D4": 1.22, "B2GP-PLYP-D3(BJ)": 1.55, "CCSD(T)": 1.17}, "agreement": "They agree on its sign, and span 0.38 eV (29% of ωB97M-V's).", "of_which_eV": {"spin–orbit": 0.0}}, "adiabatic_electron_affinity": {"eV": {"ωB97M-V": 1.59, "PBE0-D3(BJ)": 1.58, "r²SCAN-D4": 1.47, "B2GP-PLYP-D3(BJ)": 1.82, "CCSD(T)": 1.44}, "agreement": "They agree on its sign, and span 0.38 eV (24% of ωB97M-V's).", "of_which_eV": {"zero-point": 0.02, "spin–orbit": 0.0}}, "anion's_vertical_detachment_energy": {"eV": {"ωB97M-V": 1.84, "PBE0-D3(BJ)": 1.84, "r²SCAN-D4": 1.72, "B2GP-PLYP-D3(BJ)": 1.9, "CCSD(T)": 1.81}, "agreement": "They agree on its sign, and span 0.18 eV (10% of ωB97M-V's).", "of_which_eV": {"spin–orbit": 0.0}}, "the_ion's_relaxation_from_the_neutral's_structure_in_ωB97M-V_eV": -0.26, "the_extra_electron's_orbital_in_the_relaxed_anion_in_ωB97M-V": {"percent_on": {"Cr 3d": 46, "O 2p": 42, "beyond the free atoms' filled and partly filled shells": 9}, "rms_radius_Å": 1.4, "without_that_electron_it_is_a": "quartet"}}, "breaking": {"a_threshold_is": "The least energy that an electron has to bring, for two parts at rest in their lowest forms. An ion can appear later than that, since no barrier or rate of breaking is calculated, and attachment happens only at the molecule's resonances, which aren't calculated either. A negative threshold means that the step gives out energy. To break a bond into neutrals or an ion pair, an electron usually has to excite the molecule first, which can take several eV more than the energy given. Only the breaks that are listed were calculated, and another, such as one within a ligand or the loss of H2 or HX, may need less.", "breaks": [{"parts": [{"species": "CrF", "name": "chromium monofluoride", "spins": {"CrF": "sextet", "CrF⁺": "quintet", "CrF⁻": "quintet"}, "in_ωB97M-V_eV": {"adiabatic ionisation energy": 7.99, "adiabatic electron affinity": 0.91}}, {"species": "O", "name": "oxygen atom", "spins": {"O": "triplet", "O⁺": "quartet", "O⁻": "doublet"}, "in_ωB97M-V_eV": {"adiabatic ionisation energy": 13.79, "adiabatic electron affinity": 1.47}}], "thresholds": [{"bond dissociation energy at 0 K": "CrOF → CrF + O", "eV": {"ωB97M-V": 4.84, "PBE0-D3(BJ)": 4.8, "r²SCAN-D4": 5.38, "B2GP-PLYP-D3(BJ)": 4.86, "CCSD(T)": 5.38}, "agreement": "They agree on its sign, and span 0.58 eV (12% of ωB97M-V's).", "of_which_eV": {"zero-point": -0.08, "spin–orbit": 0.0}}, {"dissociative ionisation": "e⁻ + CrOF → CrF⁺ + O + 2 e⁻", "eV": {"ωB97M-V": 12.82, "PBE0-D3(BJ)": 12.96, "r²SCAN-D4": 13.73, "B2GP-PLYP-D3(BJ)": 12.78, "CCSD(T)": 13.37}, "agreement": "They agree on its sign, and span 0.95 eV (7% of ωB97M-V's).", "of_which_eV": {"zero-point": -0.07, "spin–orbit": 0.0}, "dissociation_energy_of_CrOF⁺_into_these_in_ωB97M-V_eV": 3.43}, {"dissociative ionisation": "e⁻ + CrOF → CrF + O⁺ + 2 e⁻", "eV": {"ωB97M-V": 18.62, "PBE0-D3(BJ)": 18.63, "r²SCAN-D4": 19.06, "B2GP-PLYP-D3(BJ)": 18.51, "CCSD(T)": 18.88}, "agreement": "They agree on its sign, and span 0.55 eV (3% of ωB97M-V's).", "of_which_eV": {"zero-point": -0.08, "spin–orbit": 0.0}, "dissociation_energy_of_CrOF⁺_into_these_in_ωB97M-V_eV": 9.23}, {"dissociative attachment": "e⁻ + CrOF → CrF⁻ + O", "eV": {"ωB97M-V": 3.92, "PBE0-D3(BJ)": 4.07, "r²SCAN-D4": 4.71, "B2GP-PLYP-D3(BJ)": 3.99, "CCSD(T)": 4.41}, "agreement": "They agree on its sign, and span 0.79 eV (20% of ωB97M-V's).", "of_which_eV": {"zero-point": -0.08, "spin–orbit": 0.0}, "dissociation_energy_of_CrOF⁻_into_these_in_ωB97M-V_eV": 5.51}, {"dissociative attachment": "e⁻ + CrOF → CrF + O⁻", "eV": {"ωB97M-V": 3.37, "PBE0-D3(BJ)": 3.43, "r²SCAN-D4": 3.89, "B2GP-PLYP-D3(BJ)": 3.48, "CCSD(T)": 3.98}, "agreement": "They agree on its sign, and span 0.61 eV (18% of ωB97M-V's).", "of_which_eV": {"zero-point": -0.08, "spin–orbit": 0.0}, "dissociation_energy_of_CrOF⁻_into_these_in_ωB97M-V_eV": 4.95}, {"ion pair": "e⁻ + CrOF → CrF⁺ + O⁻ + e⁻", "eV": {"ωB97M-V": 11.35, "PBE0-D3(BJ)": 11.59, "r²SCAN-D4": 12.24, "B2GP-PLYP-D3(BJ)": 11.41, "CCSD(T)": 11.98}, "agreement": "They agree on its sign, and span 0.89 eV (8% of ωB97M-V's).", "of_which_eV": {"zero-point": -0.07, "spin–orbit": 0.0}}]}, {"parts": [{"species": "CrO", "name": "chromium monoxide", "spins": {"CrO": "quintet", "CrO⁺": "quartet", "CrO⁻": "sextet"}, "in_ωB97M-V_eV": {"adiabatic ionisation energy": 8.01, "adiabatic electron affinity": 1.17}}, {"species": "F", "name": "fluorine atom", "spins": {"F": "doublet", "F⁺": "triplet", "F⁻": "singlet"}, "in_ωB97M-V_eV": {"adiabatic ionisation energy": 17.43, "adiabatic electron affinity": 3.34}}], "thresholds": [{"bond dissociation energy at 0 K": "CrOF → CrO + F", "eV": {"ωB97M-V": 5.59, "PBE0-D3(BJ)": 5.42, "r²SCAN-D4": 5.67, "B2GP-PLYP-D3(BJ)": 5.73, "CCSD(T)": 5.83}, "agreement": "They agree on its sign, and span 0.41 eV (7% of ωB97M-V's).", "of_which_eV": {"zero-point": -0.06, "spin–orbit": -0.02}}, {"dissociative ionisation": "e⁻ + CrOF → CrO⁺ + F + 2 e⁻", "eV": {"ωB97M-V": 13.61, "PBE0-D3(BJ)": 13.66, "r²SCAN-D4": 14.09, "B2GP-PLYP-D3(BJ)": 13.96, "CCSD(T)": 13.95}, "agreement": "They agree on its sign, and span 0.48 eV (4% of ωB97M-V's).", "of_which_eV": {"zero-point": -0.06, "spin–orbit": 0.0}, "dissociation_energy_of_CrOF⁺_into_these_in_ωB97M-V_eV": 4.22}, {"dissociative ionisation": "e⁻ + CrOF → CrO + F⁺ + 2 e⁻", "eV": {"ωB97M-V": 23.02, "PBE0-D3(BJ)": 22.86, "r²SCAN-D4": 23.2, "B2GP-PLYP-D3(BJ)": 23.1, "CCSD(T)": 23.16}, "agreement": "They agree on its sign, and span 0.34 eV (1% of ωB97M-V's).", "of_which_eV": {"zero-point": -0.06, "spin–orbit": -0.02}, "dissociation_energy_of_CrOF⁺_into_these_in_ωB97M-V_eV": 13.63}, {"dissociative attachment": "e⁻ + CrOF → CrO⁻ + F", "eV": {"ωB97M-V": 4.43, "PBE0-D3(BJ)": 4.27, "r²SCAN-D4": 4.42, "B2GP-PLYP-D3(BJ)": 4.25, "CCSD(T)": 4.68}, "agreement": "They agree on its sign, and span 0.43 eV (10% of ωB97M-V's).", "of_which_eV": {"zero-point": -0.06, "spin–orbit": 0.0}, "dissociation_energy_of_CrOF⁻_into_these_in_ωB97M-V_eV": 6.01}, {"dissociative attachment": "e⁻ + CrOF → CrO + F⁻", "eV": {"ωB97M-V": 2.26, "PBE0-D3(BJ)": 2.2, "r²SCAN-D4": 2.39, "B2GP-PLYP-D3(BJ)": 2.38, "CCSD(T)": 2.49}, "agreement": "They agree on its sign, and span 0.29 eV (13% of ωB97M-V's).", "of_which_eV": {"zero-point": -0.06, "spin–orbit": -0.01}, "dissociation_energy_of_CrOF⁻_into_these_in_ωB97M-V_eV": 3.85}, {"ion pair": "e⁻ + CrOF → CrO⁺ + F⁻ + e⁻", "eV": {"ωB97M-V": 10.27, "PBE0-D3(BJ)": 10.44, "r²SCAN-D4": 10.81, "B2GP-PLYP-D3(BJ)": 10.6, "CCSD(T)": 10.6}, "agreement": "They agree on its sign, and span 0.54 eV (5% of ωB97M-V's).", "of_which_eV": {"zero-point": -0.06, "spin–orbit": 0.0}}]}], "notes": ["In ωB97M-V the lowest dissociative ionisation here is e⁻ + CrOF → CrF⁺ + O + 2 e⁻, at 12.82 eV. It's the lowest in the other methods too.", "In ωB97M-V the lowest dissociative attachment here is e⁻ + CrOF → CrO + F⁻, at 2.26 eV. It's the lowest in the other methods too."]}, "structures": [{"species": "CrOF", "spin": "quartet", "⟨S²⟩_in_ωB97M-V": 3.85, "spins_relaxed": ["doublet", "quartet"], "starts_relaxed": {"by the learned potential": 14, "by DFT": 10}, "in_ωB97X-D3(BJ)": {"parts": [{"part": "Cr", "count": 1, "Hirshfeld_charge_e": 0.72, "Hirshfeld_spin": 3.17}, {"part": "O", "count": 1, "distances_Å": {"Cr–O": 1.573}, "Hirshfeld_charge_e": -0.38, "Hirshfeld_spin": -0.2}, {"part": "F", "count": 1, "distances_Å": {"Cr–F": 1.772}, "Hirshfeld_charge_e": -0.34, "Hirshfeld_spin": 0.03}], "angles_degrees": {"F–Cr–O": [141]}, "zero_point_energy_eV": 0.116, "harmonic_wavenumbers_cm⁻¹": "172 677 1029", "atoms_Å": "Cr 0.000 0.000 0.000; O 1.554 0.130 0.212; F -1.305 0.645 -1.010"}}, {"species": "CrOF⁺", "spin": "triplet", "⟨S²⟩_in_ωB97M-V": 2.1, "spins_relaxed": ["singlet", "triplet", "quintet"], "starts_relaxed": {"by the learned potential": 28, "by DFT": 10}, "in_ωB97X-D3(BJ)": {"parts": [{"part": "Cr", "count": 1, "Hirshfeld_charge_e": 1.29, "Hirshfeld_spin": 2.26}, {"part": "O", "count": 1, "distances_Å": {"Cr–O": 1.5}, "Hirshfeld_charge_e": -0.1, "Hirshfeld_spin": -0.32}, {"part": "F", "count": 1, "distances_Å": {"Cr–F": 1.694}, "Hirshfeld_charge_e": -0.18, "Hirshfeld_spin": 0.05}], "angles_degrees": {"F–Cr–O": [132]}, "zero_point_energy_eV": 0.138, "harmonic_wavenumbers_cm⁻¹": "221 820 1180", "atoms_Å": "Cr 0.000 0.000 0.000; O 1.486 0.135 0.150; F -1.103 0.708 -1.073"}}, {"species": "CrOF⁻", "spin": "quintet", "⟨S²⟩_in_ωB97M-V": 6.06, "spins_relaxed": ["singlet", "triplet", "quintet"], "electronic_energies_of_other_low_spins_over_this_one_eV": {"triplet": {"ωB97M-V": 0.22, "PBE0-D3(BJ)": 0.54, "r²SCAN-D4": 0.54, "B2GP-PLYP-D3(BJ)": 0.38}}, "starts_relaxed": {"by the learned potential": 60, "by DFT": 19}, "in_ωB97X-D3(BJ)": {"parts": [{"part": "Cr", "count": 1, "Hirshfeld_charge_e": 0.11, "Hirshfeld_spin": 3.99}, {"part": "O", "count": 1, "distances_Å": {"Cr–O": 1.654}, "Hirshfeld_charge_e": -0.65, "Hirshfeld_spin": -0.05}, {"part": "F", "count": 1, "distances_Å": {"Cr–F": 1.877}, "Hirshfeld_charge_e": -0.46, "Hirshfeld_spin": 0.06}], "angles_degrees": {"F–Cr–O": [137]}, "zero_point_energy_eV": 0.098, "harmonic_wavenumbers_cm⁻¹": "158 539 884", "atoms_Å": "Cr 0.000 0.000 0.000; O 0.936 -1.275 -0.484; F -0.877 1.447 -0.812"}}], "notes_on_the_results": {"doubts": ["ωB97M-V is 0.63 eV from CCSD(T) for e⁻ + CrOF → CrF⁺ + O⁻ + e⁻ (and over 0.35 eV for 4 more thresholds), so the main value is unsure.", "CCSD(T) is unsure, since its triples move it by 1.02 eV for e⁻ + CrOF → CrF + O⁺ + 2 e⁻ (and over 0.6 eV for 5 more thresholds).", "In the reference determinant of B2GP-PLYP-D3(BJ), CrOF is a mixture of spins (⟨S²⟩ is 4.19, against 3.75 for a pure quartet), which makes B2GP-PLYP-D3(BJ) less sure.", "In the reference determinant of CCSD(T), CrOF⁺ is a mixture of spins (⟨S²⟩ is 2.27, against 2.00 for a pure triplet), which makes CCSD(T) and B2GP-PLYP-D3(BJ) less sure.", "In the reference determinant of B2GP-PLYP-D3(BJ), CrO is a mixture of spins (⟨S²⟩ is 6.56, against 6.00 for a pure quintet), which makes B2GP-PLYP-D3(BJ) less sure.", "In the reference determinant of CCSD(T), CrO⁺ is a mixture of spins (⟨S²⟩ is 4.21, against 3.75 for a pure quartet), which makes CCSD(T) and B2GP-PLYP-D3(BJ) less sure.", "The methods disagree on the spin of CrO⁻: the quartet is lower in ωB97M-V, by up to 0.02 eV. The relaxed CrO⁻ is taken as the sextet in every method.", "In ωB97M-V, CrOF⁺ at the neutral's structure is a mixture of spins (⟨S²⟩ is 2.23, against 2.00 for a pure triplet), and no energy is corrected for that.", "In the reference determinant of CCSD(T), CrOF at the anion's structure is a mixture of spins (⟨S²⟩ is 4.28, against 3.75 for a pure quartet), which makes CCSD(T) and B2GP-PLYP-D3(BJ) less sure."]}, "run_times": ["search over shapes, conformers and spins, with the learned potential OrbMol-v2 (3 atoms): 10 s on 4 vCPUs (AMD EPYC).", "ωB97X-D3(BJ) relaxations of a neutral species, with its vibrations, and its single points in four functionals and with spin–orbit coupling, and its ions at that structure, its Hartree–Fock orbitals and its dipole in small fields, in PySCF, 5 runs (1 to 3 atoms): 14 to 427 s each on 4 vCPUs (AMD EPYC).", "CCSD(T) in a quadruple-zeta basis, in PySCF, 9 runs (2 to 3 atoms): 43 to 226 s each on 8 vCPUs (AMD EPYC, Intel Xeon).", "search over the ions' shapes, conformers and spins, with the learned potential OrbMol-v2 (3 atoms): 17 s on 4 vCPUs (AMD EPYC).", "ωB97X-D3(BJ) relaxations of a cation, with its vibrations, and its single points in four functionals and with spin–orbit coupling, in PySCF, 5 runs (1 to 3 atoms): 7 to 147 s each on 4 vCPUs (AMD EPYC).", "ωB97X-D3(BJ) relaxations of an anion, with its vibrations, and its single points in four functionals and with spin–orbit coupling, in PySCF, 5 runs (1 to 3 atoms): 10 to 350 s each on 4 vCPUs (AMD EPYC).", "CCSD(T) in a quadruple-zeta basis, in PySCF, 9 runs (1 to 2 atoms): 5 to 129 s each on 4 vCPUs (AMD EPYC, Intel Xeon)."]}